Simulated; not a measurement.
{"formula": "Hf6FeTe2", "space_group": "P-62m", "property": "magnetic ground state among collinear orders", "method": {"name": "r²SCAN", "program": "dft", "known_error": "On metals of V to Ni other than oxides and halides in our tests, it told rightly whether a magnet has a net moment or is an antiferromagnet in 82 of 96, made strong magnets' net moments 14% too large on average, and gave moments to 13 of 22 that have no magnetic order. Its competing phases and elements may have used any of our builds. Put on one zero, their energies agreed within 0.13 meV per atom in nine of ten, but about one magnetic run in fifty ended in another state."}, "notes": ["The moments are spins alone, and a site's is that within a sphere whose radius is about 0.4 of its atom's shortest bond.", "A label such as Hf2 counts that element's sites, in the structure's order.", "The values with spin–orbit coupling rest on a further run, with no atom moved and the spins started along c. All the others leave it out.", "Moments that are too large can reverse the polarisation's sign, as they do in iron.", "In our tests r²SCAN made most magnetic metals' net moments too large, a few by over half. A weak moment can be several times too large, and even a large one may not be real."], "caution": "Some of these results are doubtful; see the notes after them.", "structure": {"cell": {"a": 7.737, "c": 3.539}, "sites": [["Hf", "3f", 0.3993, 0, 0], ["Hf", "3g", 0.7589, 0, 0.5], ["Fe", "1a", 0, 0, 0], ["Te", "2d", "1/3", "2/3", 0.5]], "relaxed_in": "r²SCAN", "starting_structure": "a calculated one from the Alexandria database"}, "values": {"magnetic_order": "ferromagnetic", "kind_of_order_is_decided_in_this_method": false, "net_moment_μB_per_formula_unit": 0.6, "magnetisation_T": 0.038, "site_moments_μB": {"Hf2": -0.09, "Fe": 1.19}, "spin_polarisation_at_fermi_level_percent": -8, "with_spin_orbit": {"sizes_of_spin_moments_μB": {"Fe": 1.25}, "net_spin_moment_μB_per_formula_unit": 0.73}, "without_it_on_the_same_k_points": {"sizes_of_spin_moments_μB": {"Fe": 1.25}, "net_spin_moment_μB_per_formula_unit": 0.72}, "list_of_orders": [{"order": "parallel spins", "energy_meV_per_magnetic_atom": 0}, {"order": "spins opposed in none of the Fe–Fe pairs at 3.54 Å and 2/3 at 7.73 Å", "energy_meV_per_magnetic_atom": 5.1}, {"order": "spins opposed in half of the Fe–Fe pairs at 3.54 Å and none at 7.73 Å", "energy_meV_per_magnetic_atom": 15.1}, {"order": "spins opposed in half of the Fe–Fe pairs at 3.54 Å and 2/3 at 7.73 Å", "energy_meV_per_magnetic_atom": 19.6}, {"order": "spins opposed in all of the Fe–Fe pairs at 3.54 Å and none at 7.73 Å", "energy_meV_per_magnetic_atom": 52}]}, "ground_state": {"method": "r²SCAN", "program": "dft", "energy_above_hull_meV_per_atom": 28}, "notes_on_the_results": {"notes": ["By their coarse meshes of k-points, the list's energies can be several meV off.", "The polarisation is averaged over about 0.1 eV, and is negative since it favours the minority spin.", "The magnetic order is undecided, since the lowest states are too close to rank with confidence. One of them has opposed spins and no net moment, and the values are for another.", "This is the lowest state found from 11 collinear starts. The list's distances and energies, per Fe, are from rougher runs with fewer k-points, on the structure relaxed from parallel spins. With the two compared states relaxed and with the full k-points, the best other state of short period lies 7.2 meV per Fe higher. An order that turns over less often, as with two layers up and two down, or unevenly, as with one spin in four, lies closer to parallel spins, at +3.0 meV per Fe with the full k-points, but isn't counted as the best other state. The list leaves out further states, from +57 up."]}}